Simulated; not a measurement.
{"formula": "LaSc3Se6", "space_group": "P2_1/m", "property": "refractive index and optical absorption", "method": {"name": "r²SCAN by independent particles, moved to HSE06's gap, without excitons, local fields, phonons or spin–orbit coupling", "program": "dft", "known_error": "In our tests on 54 crystals with direct gaps over 1.2 eV, it missed the refractive index measured below the gap by 3% on average, while Abbe numbers were about a quarter too high, and absorption near the edge was often only half the measured."}, "notes": ["r²SCAN misplaces the f levels of La, so the transitions from or to them are unreliable.", "The onsets share the error of HSE06's gap. In our tests on 150 semiconductors to which it gave 1 to 4 eV, HSE06 missed the measured gap by 0.3 eV on average, and was up to about 1 eV too narrow in ionic ones."], "caution": "Some of these results are doubtful; see the notes after them.", "structure": {"cell": {"a": 11.262, "b": 3.996, "c": 11.454, "beta": 109.63}, "sites": [["La", "2e", 0.0533, 0.25, 0.2013], ["Sc", "2e", 0.1601, 0.25, 0.5905], ["Sc", "2e", 0.4478, 0.25, 0.3374], ["Sc", "2e", 0.6788, 0.25, 0.9974], ["Se", "2e", 0.1268, 0.25, 0.9662], ["Se", "2e", 0.3892, 0.25, 0.5555], ["Se", "2e", 0.4769, 0.25, 0.1132], ["Se", "2e", 0.7226, 0.25, 0.7661], ["Se", "2e", 0.7948, 0.25, 0.2508], ["Se", "2e", 0.9183, 0.25, 0.5851]], "relaxed_in": "r²SCAN", "starting_structure": "a calculated one from the Alexandria database"}, "values": {"refractive_index_at_long_wavelengths": 2.91, "electronic_permittivity": 8.45, "refractive_index_at_589_nm": 3.37, "refractive_index_at_589_nm_by_polarisation": {"at 23° from a": 3.27, "at 42° from c": 3.4, "along b": 3.43}, "birefringence_at_long_wavelengths": 0.037, "birefringence_at_589_nm": 0.163, "abbe_number": null, "onset_of_direct_absorption_at_1_per_μm_eV": 1.78, "onset_above_band_gap_eV": 0.74, "onset_of_direct_absorption_at_10_per_μm_eV": 2.58, "direct_absorption_at_589_nm_per_μm": 3.2, "efficiency_of_an_ideal_solar_cell_0.5_μm_thick_by_direct_absorption_percent": 16.0}, "ground_state": {"method": "r²SCAN", "program": "dft", "energy_above_hull_meV_per_atom": 36, "magnetic_order": "none"}, "notes_on_the_results": {"notes": ["Every transition is moved up by 0.37 eV, which makes the least direct gap 1.05 eV, as in HSE06. That is also its band gap.", "The transition across r²SCAN's least direct gap, at Γ, is forbidden or nearly so: its Kane energy 2|p|²/m is under 0.01 eV. The first transition at that point whose mean Kane energy is 1 eV or more lies 1.34 eV higher.", "Direct absorption that is under 1 per μm, but can still matter in a thick piece, begins at the least direct gap of 1.05 eV.", "Some polarisation reaches 1 per μm at 1.66 eV, and at 1.85 eV all of them do, a spread of 0.19 eV. The first polarisation lies at 31° from c and the last along b, 90° apart.", "Up to 8 eV, the mean ε₂, smoothed by 0.1 eV, has a peak of 10 at 3.7 eV.", "Light of 589 nm lies above the direct gap, so the index there is the real part of a complex one, which we haven't tested and which can change fast with the wavelength. The mean index rises by 0.3009 from 656 to 486 nm, for an Abbe number of 7.9, which doesn't count, since the crystal absorbs at or near those wavelengths.", "Sunlight (AM1.5G) offers 45.8 mA/cm² above the band gap of 1.05 eV, of which a film 500 nm thick on a mirror, with no reflection at its front, absorbs 23.5. With only the radiative loss of a perfect absorber with that gap, a film's efficiency would be 16.0%.", "Spin–orbit coupling, which is left out, narrows the band gap by 0.05 eV, and may move the onsets by as much.", "The remaining notes are on the crystal's structure and ground state.", "At its size, the gap in r²SCAN is typically 20 to 40% too narrow, by our tests, and can be under half the real one."]}, "run_times": {"this_property": ["HSE06 single point with band energies (20 atoms, 36 k-points, bands at 3 k-points): 37 s on 32 vCPUs (AMD EPYC).", "r²SCAN single point with independent-particle optics (20 atoms, 72 k-points, 283 bands, k·p interpolation between the k-points): 82 s on 16 vCPUs (AMD EPYC).", "r²SCAN single point with independent-particle optics (20 atoms, 72 k-points, 1 k-point for the optics, 84 empty bands): 25 s on 16 vCPUs (AMD EPYC).", "Together these used 48 vCPU-minutes."]}}